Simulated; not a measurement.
{"formula": "Mg5Rh3", "space_group": "I4/mmm", "property": "optical response and colour of a metal", "method": {"name": "r²SCAN", "program": "dft", "known_error": "In our tests on 21 metals, its reflectance near 633 nm missed the measured one by 4 percentage points in the median, but by 19 to 28 in copper, TiN and AuAl₂, and in an earlier test by 38 in VN."}, "notes": ["The spectrum is that of independent particles, without local fields or spin–orbit coupling. The free electrons' damping isn't calculated, but taken as 0.1 eV. The transitions between bands are smeared by 0.1 eV, and their lifetimes, which would smooth peaks and dips, are left out.", "A reflectance is a flat surface's at normal incidence, and the colour is that of its mirror reflection in daylight. They and ε are means over polarisations. The film is free-standing and has that mean ε, and the sunlight is AM1.5G. The sphere is far smaller than the wavelength, and a value for a range is a mean over photon energy.", "The lowest plasmon is taken as the first energy at which ε₁ rises through zero with an ε₂ under 2, or under 5 if that zero is sharp. The strongest peak of energy loss can lie far higher. Over 8 eV ε₁ often grazes zero, so the plasmon can be many eV wide, and another zero could have counted. Its energy hasn't been tested against measurement."], "values": {"unscreened_plasma_energy_of_free_electrons_eV": 4.83, "polarisation_of_plasmon_and_onset": "none, as they are those of the mean ε", "lowest_plasmon_eV": 13.97, "interband_onset_eV": null, "reflectance_percent": {"450 nm": 52, "550 nm": 59, "633 nm": 65, "650 nm": 66}, "permittivity_at_633_nm": {"ε1": -9.7, "ε2": 14}, "interband_ε2": {"0.5 eV": 84, "0.75 eV": 46, "1 eV": 30, "1.25 eV": 26, "1.5 eV": 23, "2 eV": 13, "3 eV": 7.3, "5 eV": 4.3}, "plasmonic_quality_−ε1/ε2_at_633_nm": 0.71, "colour_CIELAB": {"L*": 81, "a*": 2, "b*": 8, "C*": 8}, "sunlight_absorbed_by_an_opaque_piece_percent": 35, "daylight_through_a_10_nm_film_percent": 35, "width_of_hyperbolic_range_eV": 0.0, "absorption_of_a_small_sphere_in_water_um2_per_um3": {"400 to 700 nm": 26, "700 to 1350 nm": 5.0}, "mean_interband_ε2_from_800_to_2500_nm": 39}, "structure": {"cell": {"a": 4.462, "c": 12.778}, "sites": [["Mg", "2a", 0, 0, 0], ["Mg", "8g", 0, 0.5, 0.1362], ["Rh", "2b", 0, 0, 0.5], ["Rh", "4e", 0, 0, 0.2483]], "relaxed_in": "r²SCAN", "starting_structure": "a calculated one from the Alexandria database"}, "ground_state": {"method": "r²SCAN", "program": "dft", "energy_above_hull_meV_per_atom": 23, "magnetic_order": "none"}, "notes_on_the_results": {"notes": ["The free electrons' plasma energy is 4.83 eV (4.8 across c and 4.9 along c). With the transitions between bands, the lowest plasmon lies at 13.97 eV, where the mean ε₁ rises through zero and ε₂, with the free electrons' part, is 1.0.", "Up to 8 eV, the mean ε₂ of the transitions between bands has a local peak of 83 at 0.5 eV. It is already over 1 at 0.3 eV, the lowest energy that is looked at, so no onset is given. A clear window, in which it stays under 1 just above the plasmon, is looked for only where the plasmon lies under 5 eV.", "At 633 nm, depending on the polarisation, it reflects 66% across c and 62% along c, a contrast of 5 points by the unrounded values.", "The absorption of a small sphere of it in water has no strong, clear peak between 0.5 and 5 eV, but rises to 107 μm² per μm³ by 5 eV. The sphere's plasmon needs ε₁ near −3.5 and a small ε₂.", "From 3.18 eV to 3.65 eV, ε₁ is negative for one polarisation and positive for another, and that is the widest of several such stretches. But to count as hyperbolic it has to be larger in size than ε₂ in both, and no such range is 0.05 eV wide. Within that stretch it comes nearest at 3.47 eV, where ε is −1.5 + 7.8i across c and 1.7 + 9.1i along c."]}, "run_times": {"this_property": ["r²SCAN single point with independent-particle optics (8 atoms, 512 k-points, 107 bands, k·p interpolation between the k-points): 67 s on 4 vCPUs (AMD EPYC)."]}}